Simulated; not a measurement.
{"formula": "HfNb2Cr8Al", "space_group": "R3m", "property": "orbital make-up of the electronic states", "method": {"name": "r²SCAN, with Löwdin's projections of the states", "program": "our DFT code", "known_error": "In our tests on 61 crystals, our DFT code and VASP agreed within 0.05 eV on a centre and 1 point on a share nine times in ten, but another choice of orbitals often changes a share by 10 to 60% of itself, and typically moves a centre by 0.1 eV, or by 0.3 for an early metal's d and 0.7 for a metal's p."}, "notes": ["Our DFT code projects the states on free atoms' orbitals, made orthogonal by Löwdin's method, and our own script averages over energy, so counts and shares are approximate.", "A shell's centre is the mean energy of the middle 80% of its filled states, over all its element's atoms, and its marks are the means around their 10% and 90% points. Its count includes its share of the bonds, so a formally empty shell has one too.", "Energies are from the Fermi level, and states are counted down to −17 eV. A shell may have gaps between its marks, so its centre is a mean and needn't be a level. Weight in a distant band can pull a mark far out, and the centre too.", "Densities of states are of both spins, and are converged to about 5%, except beside narrow peaks and in dips. Those at the Fermi level are averaged over about 0.1 eV, so beside a steep edge they take in its tail.", "The rest of the states lies in shells that aren't named, such as most elements' outer s, or in no orbital, as between the atoms. Most metals' empty p shells aren't projected on, so their neighbours' counts and shares take in part of that weight.", "These states are calculated without spin–orbit coupling, which would split Hf 5d.", "The remaining notes are on the crystal's structure and ground state.", "r²SCAN puts the magnetic metals Cr, Fe and Co too low in energy beside many of their compounds, so one that has been made can seem unstable, most of all where that element is among its competing phases."], "values": {"filled_shells": {"Hf 5d": {"electrons_per_atom": 3.2, "centre_eV": -1.93, "lower_mark_eV": -4.4, "upper_mark_eV": -0.4}, "Nb 4d": {"electrons_per_atom": 4.2, "centre_eV": -2.22, "lower_mark_eV": -4.0, "upper_mark_eV": -0.7}, "Cr 3d": {"electrons_per_atom": 5.2, "centre_eV": -1.88, "lower_mark_eV": -3.6, "upper_mark_eV": -0.6}, "Al 3p": {"electrons_per_atom": 2.3, "centre_eV": -3.07, "lower_mark_eV": -5.2, "upper_mark_eV": -1.2}}, "states_at_the_fermi_level_per_eV_per_atom": 0.6, "mean_states_per_eV_per_atom_in_ranges_from_the_fermi_level": {"−1.5 to 0 eV": 1.21, "−0.3 to 0 eV": 0.75, "0 to 0.3 eV": 0.57, "0 to 1.5 eV": 1.03}, "shares_at_the_fermi_level_percent": {"Cr 3d": 74, "Nb 4d": 11, "Hf 5d": 4, "Al 3p": 1, "the rest": 9}, "states_at_the_fermi_level_per_eV_per_atom_of_its_element": {"Hf 5d": 0.29, "Nb 4d": 0.41, "Cr 3d": 0.67, "Al 3p": 0.078}}, "structure": {"cell": {"a": 4.883, "c": 23.855}, "sites": [["Hf", "3a", 0, 0, 0], ["Nb", "3a", 0, 0, 0.1266], ["Nb", "3a", 0, 0, 0.5028], ["Cr", "3a", 0, 0, 0.3137], ["Cr", "3a", 0, 0, 0.8135], ["Cr", "9b", 0.1674, 0.8326, 0.3968], ["Cr", "9b", 0.1666, 0.8334, 0.8969], ["Al", "3a", 0, 0, 0.6259]], "relaxed_in": "r²SCAN", "starting_structure": "a calculated one, made by putting other elements into a structure from the Materials Project or the Crystallography Open Database and relaxing it with the learned potential PET-OMat"}, "ground_state": {"method": "r²SCAN", "program": "our DFT code", "energy_above_hull_meV_per_atom": 212, "magnetic_order": "none"}, "notes_on_the_results": {"notes": ["Within 1.5 eV of the Fermi level the density of states, per eV and atom and averaged over about 0.1 eV, is highest (1.83) at the lower end of that range. Within 1.5 eV of the Fermi level it is lowest (0.56) at +0.20 eV."]}, "run_times": {"this_property": ["Our DFT code, r²SCAN single point with density of states (12 atoms, 9×9×9 k-mesh, 16×16×16 k-mesh for the density of states): 78 s on 16 vCPUs (AMD EPYC)."]}}